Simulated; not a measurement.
{"material": "amorphous SiO₂/largely crystalline HfO₂ with an oxide layer of 50% Be and 50% Cs", "family": "dipole layers between amorphous silica and largely crystalline hafnia", "design": {"dopant": "Cs", "codopant": "Be", "share": 50}, "added_cations_1e14_per_cm2": {"Be": 3.63, "Cs": 3.63}, "method": "Learned potentials made this structure. NEP89 quenched the two films, and PET-MAD relaxed them, and then, with every mass set to 25 u, melted the middle of the stack at 5000 K, held it at 3200 K for 4.5 ps, cooled it to 1400 K in 9 ps and then to 100 K, and relaxed it. r²SCAN in our DFT code at 500 eV (PAW, Γ point, dipole correction) then relaxed it for up to 12 steps, towards 0.12 eV/Å. Atoms tagged 0 stayed where the potentials put them, and those tagged 2 moved as one body. The undoped stacks' and crystalline oxides' values were calculated beforehand in our DFT code, with the same PAW files. A threshold shift is the vacuum step of a blank, which is the same stack with a layer of HfO₂, less this stack's.", "check_against_measurements": {"summary": "This method missed its check against measured shifts twice. At first, against the stack with no layer, only three of La, Al, Y, Mg and Sc had the right sign, where four were asked. The blank was brought in after that, and Ti, Ta, Sr and three lanthanides were tried, the last with Y standing in for them in the melt. Differences between layers were then 0.32 V off (root mean square), where 0.25 was allowed and predicting no change gives 0.44. Against the blank, ten of the 11 shifts were too negative, and two of the three measured as positive weren't reproduced. The most negative shift was about twice the largest reported for it, and for the four new elements with negative measured shifts, differences were no better than predicting none. So the check supports a large change's direction, and not its size. Most measured doses are unknown, and two values are inferred from abstracts. The other elements, and the gap, thickness and energy, are unchecked.", "properties": {"threshold shift": {"bar": "missed, with differences between layers 0.32 V off, where 0.25 was allowed and predicting no change gives 0.44, and two of three measured positive shifts not reproduced", "least_change_taken_as_resolved": "0.75 V"}}}, "limits": "There is no silicon channel, gate metal or fixed charge, and the layer was put at the interface by hand. The potentials have no explicit long-range electrostatics. PET-MAD's energies favour large dipoles more than r²SCAN's do, so it probably exaggerates differences between layers. The slab's free faces can set its gap. The melt's height is fixed by an assumed volume for each oxide, which the added thickness mostly repeats.", "zero_of_the_shifts": "The blank only adds HfO₂ to HfO₂, which should shift nothing, yet its vacuum step lies 0.26 ± 0.05 V from that of the stack with no layer, for an unknown cause. So the zero of these shifts is unsure by about that much, and those from the blank were mostly more negative than the measured ones.", "cells": 124, "threshold_shift_V": {"mean": -1.373, "standard_error": 0.101}, "added_thickness_angstrom": {"mean": 2.528, "standard_error": 0.03}, "slab_gap_r2SCAN_plus_HSE06_opening_eV": {"mean": 4.54, "standard_error": 0.07}, "energy_per_cation_from_crystalline_oxide_eV": {"mean": -0.844, "standard_error": 0.03}, "single_cells_shifts_V": [-1.69, -1.7, -1.29, -2.27, -0.84, -0.7, -0.32, -1.49, 0.22, -5.58, -3.29, -1.29, 1.08, -0.88, 0.08, -2.71, -3.15, 0.43, -2.02, -1.54, -2.01, -1.56, 0.37, -0.48, 0.58, -1.73, -2.4, -0.65, -0.74, 0.49, -0.87, -1.5, 0.51, -1.5, -1.5, -2.66, -1.77, -3.24, -3.15, -2.4, 0.03, -1.35, -2.41, -2.26, -1.3, -2.07, -1.66, 0.25, -1.04, -3.4, -0.39, -1.13, -1.41, -0.44, -2.03, -0.89, -0.43, 0.19, -4.74, -3.69, -1.91, -1.98, -1.29, -1.65, -2.61, 0.64, -1.6, -1.11, -2.7, -1.21, 0.02, -0.33, -1.46, -2.65, -0.91, -0.79, -1.84, -0.65, -0.87, -1.09, -1.36, -4.21, -1.14, -0.96, -1.12, -0.22, -1.84, -0.96, -2.09, -0.84, 0.02, -3.15, -1.54, -0.33, -0.94, -1.57, -1.05, -1.94, -1.23, -0.2, -0.18, -0.57, -1.18, -0.88, -2.02, -0.7, -2.39, -1.73, -3.0, -0.85, -1.49, 0.1, -1.02, -1.87, -2.06, -0.56, -1.78, -0.49, -1.39, -1.51, -1.59, -3.61, -0.54, -0.96], "report": "Means over 124 cells, each ± its standard error. Learned potentials melted, quenched and relaxed them, and r²SCAN relaxed their middles further.\nLeft out: 3 because an atom of the melt reached an outer face; 1 because the gap was under 0.2 eV.\nThreshold shift from the blank: −1.37 ± 0.10 V. Single cells scatter by 1.13 V, with quartiles of −1.95, −1.30 and −0.69 V.\nThat is a dipole of −0.50 ± 0.04 D for each added cation, counted positive where the hafnia's side is positive.\nFrom the stack with no layer, the shift would be −1.11 ± 0.10 V. The check against measurements didn't settle which zero is better.\nFormal ionic charges on the same atoms, with no electronic screening, would give −1.90 ± 0.31 V from the blank.\nIn 4 of the cells, HSE06 at fixed atoms moves the shift by −0.04 ± 0.02 V. That isn't included.\nNo measured shift was compared for Be.\nNo measured shift was compared for Cs.\nBe: effective coordination number 3.1, with Be–O bonds of 1.57 Å. Of its oxygens, 34% also bind Si and 67% Hf. Its depths have a standard deviation of 2.1 Å.\nCs: effective coordination number 6.4, with Cs–O bonds of 3.14 Å. Of its oxygens, 56% also bind Si and 50% Hf. Its depths have a standard deviation of 1.5 Å.\nAgainst the stack with no layer, Si–O–Si bridges change by +1.0 ± 0.2 a cell, and oxygens on just one Si by −1.8 ± 0.3. Against the blank, whose HfO₂ itself opens about two bridges, they change by +3.0 ± 0.2 and −5.9 ± 0.3.\nThickness added to the stack with no layer: +2.53 ± 0.03 Å. The melt was held 2.47 Å taller, by an assumed 34.1 Å³ for each added cation with its oxygen, so this thickness mostly repeats an input.\nGap of the whole slab: 4.54 ± 0.07 eV, against 5.09 in the blank. It is r²SCAN's mean of 3.58 eV, plus the 0.96 eV that HSE06 adds in 4 of the cells.\nIn r²SCAN the highest filled state lies 94% on O, with 29% in the two unmelted outer layers. In r²SCAN the lowest empty state lies 54% on O, 27% on Hf, 14% on Si, with 60% in the two unmelted outer layers. A state's shares are as our DFT code divides it among the atoms, and another division would give other shares.\nEnergy to take in a cation from BeO (space group 186, relaxed in r²SCAN in VASP) and Cs₂O (space group 166, relaxed in r²SCAN in VASP): −0.84 ± 0.03 eV. It includes what the fast quench leaves in the glass.\nr²SCAN's root mean square force on the melted atoms was 0.30 eV/Å before it relaxed them. The largest force left in a cell has a median of 0.10 eV/Å, and is at most 3.02.", "run_times": ["melt and quench of 2 cells with the learned potential PET-MAD, 64 runs (158 atoms): 2,095 to 4,221 s each on 4 vCPUs (AMD EPYC, Intel Xeon).", "r²SCAN relaxation in our DFT code, 125 runs (158 atoms): 93 to 1,151 s each on 16 vCPUs (AMD EPYC, Intel Xeon).", "HSE06 single point in our DFT code, 4 runs (158 atoms): 336 to 896 s each on 16 vCPUs (AMD EPYC, Intel Xeon)."]}